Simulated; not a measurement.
{"material": "amorphous SiO₂/largely crystalline HfO₂ with an oxide layer of 75% Ge and 25% Gd", "family": "dipole layers between amorphous silica and largely crystalline hafnia", "design": {"dopant": "Gd", "codopant": "Ge", "share": 75}, "added_cations_1e14_per_cm2": {"Gd": 1.81, "Ge": 5.44}, "method": "Learned potentials made this structure. NEP89 quenched the two films, and PET-MAD relaxed them, and then, with every mass set to 25 u, melted the middle of the stack at 5000 K, held it at 3200 K for 4.5 ps, cooled it to 1400 K in 9 ps and then to 100 K, and relaxed it. r²SCAN in VASP at 420 eV (PAW, Γ point, dipole correction) then relaxed it for up to 12 steps, towards 0.12 eV/Å. Atoms tagged 0 stayed where the potentials put them, and those tagged 2 moved as one body. A threshold shift is the vacuum step of a blank, which is the same stack with a layer of HfO₂, less this stack's. The learned potential is poor for open 4f shells, so it melted Y in place of Gd, and only the DFT relaxation tells the two apart. There Gd is trivalent, with its 4f electrons held in the core, so their levels are left out of the gap. Our DFT code has no PAW file of Eu, Gd or Yb with 4f in the core, so VASP calculated these cells. The undoped ones are our DFT code's.", "check_against_measurements": "This method missed its check: for six elements, differences between mean shifts were 0.32 V off, where 0.25 was allowed and predicting no change gives 0.44. That supports a large change's direction, and not its size. The other quantities are unchecked. Measured with Gd alone, in other stacks: about −0.35 V from a cap of unknown dose, though +0.11 V without the gate's silicon overlayer (Caraveo-Frescas et al., Applied Physics Letters, 2012). No measured shift was compared for Ge.", "limits": "There is no silicon channel, gate metal or fixed charge, and the layer was put at the interface by hand. The potentials have no explicit long-range electrostatics. PET-MAD's energies favour large dipoles more than r²SCAN's do, so it probably exaggerates differences between layers. The slab's free faces can set its gap. The melt's height is fixed by an assumed volume for each oxide, which the added thickness mostly repeats.", "note": "This is one small glass. Its step scatters from glass to glass by 0.6 to 1.2 V, depending on the layer, so only the mean of many is a prediction. A state's shares are of its weight inside VASP's PAW spheres, and another division would give other shares.", "zero_of_the_shifts": "The blank only adds HfO₂ to HfO₂, which should shift nothing, yet its vacuum step lies 0.26 ± 0.05 V from that of the stack with no layer, for an unknown cause. So the zero of these shifts is unsure by about that much, and those from the blank were mostly more negative than the measured ones. This layer's mean shift is negative from the blank and positive from the stack with no layer, so the calculation doesn't show which way it moves a threshold.", "threshold_shift_of_all_cells_V": {"mean": -0.176, "standard_error": 0.08, "cells": 125, "mean_from_the_stack_with_no_layer": 0.092}, "r2SCAN": {"vacuum_step_hafnia_less_silica_eV": -1.615, "slab_gap_eV": 4.0, "highest_filled_state_shares": {"O": 0.91, "Si": 0.0, "Hf": 0.07, "Ge": 0.01, "Gd": 0.01}, "lowest_empty_state_shares": {"O": 0.4, "Si": 0.01, "Hf": 0.25, "Ge": 0.27, "Gd": 0.06}, "threshold_shift_V": 0.325, "largest_force_left_eV_per_angstrom": 0.069, "dopants": {"Gd": {"effective_coordination_number": 5.45, "oxygen_bond_angstrom": 2.3, "share_of_its_oxygens_on_Si": 0.0, "share_of_its_oxygens_on_Hf": 0.92}, "Ge": {"effective_coordination_number": 4.45, "oxygen_bond_angstrom": 1.805, "share_of_its_oxygens_on_Si": 0.12, "share_of_its_oxygens_on_Hf": 0.83}}, "Si_O_Si_bridges": 45, "oxygens_on_one_Si": 6, "O_O_bonds": 0}, "structure_from_the_learned_potentials": {"cell_angstrom": [10.5, 10.5, 29.0], "elements": "O Si O Si O O O Si Si Si Si O O O O O O O Si O O O O O O O O Si Si O O O Si Si Si Si O O O O O Si O Si Si O O Si O O O Si Si Si O O Si O O O O O O O O O O Si Si O O Si O O O Hf Hf O O O O Hf Hf O O Hf O O O Hf Hf O Hf O O O O O O Hf Hf Hf O Hf Hf O O O O O O O O O Hf Hf Hf O O O O Hf Hf O O O Hf O O Hf O Hf Hf O Hf O O O O Hf O O O O O O O Ge Ge Ge Ge O O O O O O O Ge O O O Ge O Gd Gd O", "tags": "00011100100010000111001100100010110000110000111000011111110011111011111012211122112222122111112111222211121111111112222122222211112121212212222211111111111111111111111", "positions_angstrom": [[5.39, 8.342, 5.792], [2.246, 3.444, 5.876], [2.34, 6.485, 7.86], [3.607, 8.851, 10.867], [10.04, 5.411, 11.492], [6.354, 9.595, 12.539], [1.194, 2.421, 5.158], [0.856, 8.887, 6.374], [7.335, 4.121, 9.949], [4.861, 2.137, 6.49], [2.404, 6.354, 6.23], [0.125, 1.775, 7.483], [9.66, 9.301, 10.2], [1.341, 10.381, 5.936], [5.27, 7.155, 8.107], [6.27, 3.005, 6.502], [5.158, 4.375, 8.35], [3.805, 3.254, 10.437], [2.007, 0.877, 11.084], [6.14, 7.048, 12.784], [3.773, 2.955, 5.583], [7.704, 4.504, 8.386], [9.824, 8.201, 12.566], [4.382, 5.656, 11.408], [3.962, 6.274, 5.862], [1.108, 8.76, 7.972], [2.478, 7.942, 10.128], [6.443, 4.4, 7.355], [5.823, 9.786, 6.405], [7.312, 9.922, 5.816], [7.367, 0.07, 10.27], [1.628, 7.661, 5.636], [5.909, 5.7, 11.933], [7.358, 3.109, 12.482], [0.986, 2.712, 8.463], [5.941, 8.342, 8.963], [6.418, 5.698, 6.363], [5.719, 9.681, 8.034], [3.207, 10.392, 10.567], [0.863, 10.381, 11.72], [4.353, 1.982, 8.041], [0.433, 1.247, 5.98], [5.031, 0.62, 5.932], [8.786, 10.09, 6.369], [9.97, 9.594, 11.765], [5.08, 8.511, 10.287], [3.034, 4.139, 12.959], [1.553, 7.498, 8.873], [9.752, 8.802, 6.106], [9.444, 0.815, 5.517], [1.853, 4.984, 5.54], [3.274, 4.484, 11.396], [0.442, 5.17, 10.144], [5.38, 8.462, 13.177], [8.828, 0.089, 12.412], [2.533, 1.617, 12.423], [7.275, 0.21, 11.886], [6.289, 2.849, 9.862], [0.121, 3.906, 9.11], [8.699, 10.322, 7.984], [7.53, 8.204, 9.173], [6.823, 5.539, 10.588], [6.286, 4.316, 12.763], [0.308, 6.598, 9.377], [1.494, 1.782, 9.778], [2.088, 3.343, 7.474], [1.959, 4.972, 10.633], [8.33, 9.615, 9.371], [4.81, 3.04, 9.202], [8.266, 3.486, 11.175], [6.678, 1.656, 12.279], [5.295, 6.881, 6.505], [8.181, 8.804, 18.314], [7.804, 0.484, 23.838], [7.476, 9.234, 22.025], [4.87, 5.89, 19.682], [4.117, 8.967, 16.332], [6.261, 7.554, 20.025], [10.245, 0.489, 23.787], [4.947, 9.241, 21.828], [3.7, 7.389, 20.025], [2.161, 3.644, 17.959], [1.113, 3.984, 22.313], [2.553, 3.983, 23.84], [4.994, 7.489, 23.787], [8.95, 5.735, 23.413], [3.817, 4.69, 18.462], [7.804, 3.984, 23.842], [2.226, 2.234, 22.026], [10.072, 2.206, 19.763], [4.676, 9.085, 19.725], [5.829, 4.058, 20.271], [7.705, 4.131, 17.768], [0.827, 1.992, 18.106], [2.554, 0.484, 23.84], [0.603, 9.664, 18.177], [2.472, 10.422, 16.864], [9.237, 3.633, 16.516], [7.476, 2.236, 22.026], [3.698, 5.734, 23.414], [3.699, 9.233, 23.413], [6.363, 3.986, 22.315], [6.375, 4.089, 16.069], [10.321, 5.705, 19.647], [9.902, 9.105, 19.706], [2.226, 9.234, 22.025], [4.876, 2.192, 14.602], [4.229, 7.274, 17.221], [8.9, 0.596, 19.451], [0.941, 3.947, 20.177], [6.492, 5.845, 18.241], [7.513, 1.372, 15.981], [5.322, 9.714, 17.797], [3.234, 2.048, 18.873], [5.076, 2.289, 19.686], [1.113, 0.485, 22.314], [8.95, 2.235, 23.415], [10.245, 3.99, 23.784], [10.199, 2.242, 21.829], [8.902, 3.854, 19.406], [7.804, 7.484, 23.839], [1.114, 7.485, 22.312], [8.949, 9.234, 23.414], [2.554, 7.483, 23.838], [10.198, 9.244, 21.828], [10.197, 5.743, 21.828], [9.636, 2.079, 15.279], [0.823, 2.621, 14.543], [5.93, 0.479, 20.108], [10.336, 6.019, 16.196], [2.226, 5.733, 22.025], [2.814, 2.617, 14.121], [6.363, 7.485, 22.314], [3.085, 10.052, 19.481], [6.363, 0.484, 22.313], [4.048, 6.545, 14.477], [7.476, 5.734, 22.027], [10.245, 7.49, 23.784], [0.754, 7.488, 20.123], [3.699, 2.234, 23.415], [4.948, 2.24, 21.831], [4.994, 3.989, 23.786], [4.995, 0.486, 23.786], [4.947, 5.743, 21.83], [5.268, 8.9, 14.737], [1.583, 6.811, 12.908], [0.874, 0.556, 20.224], [0.866, 9.473, 16.346], [6.458, 2.548, 15.186], [1.936, 0.522, 18.61], [7.65, 7.176, 18.801], [8.007, 2.877, 13.996], [0.831, 5.2, 17.921], [6.538, 2.476, 18.297], [10.448, 7.948, 16.305], [2.255, 8.649, 15.224], [1.738, 5.897, 15.612], [2.937, 3.518, 16.15], [2.395, 7.007, 14.426], [8.898, 6.04, 17.85], [8.855, 7.2, 20.092], [3.888, 8.572, 12.46], [10.341, 6.54, 12.816], [10.295, 0.251, 15.739], [7.224, 0.322, 18.004], [4.387, 5.328, 16.222], [9.678, 5.906, 14.29]]}, "structure_after_r2SCAN": {"cell_angstrom": [10.5, 10.5, 29.0], "elements": "O Si O Si O O O Si Si Si Si O O O O O O O Si O O O O O O O O Si Si O O O Si Si Si Si O O O O O Si O Si Si O O Si O O O Si Si Si O O Si O O O O O O O O O O Si Si O O Si O O O Hf Hf O O O O Hf Hf O O Hf O O O Hf Hf O Hf O O O O O O Hf Hf Hf O Hf Hf O O O O O O O O O Hf Hf Hf O O O O Hf Hf O O O Hf O O Hf O Hf Hf O Hf O O O O Hf O O O O O O O Ge Ge Ge Ge O O O O O O O Ge O O O Ge O Gd Gd O", "tags": "00011100100010000111001100100010110000110000111000011111110011111011111012211122112222122111112111222211121111111112222122222211112121212212222211111111111111111111111", "positions_angstrom": [[5.39, 8.342, 5.792], [2.246, 3.444, 5.876], [2.34, 6.485, 7.86], [3.608, 8.845, 10.845], [9.974, 5.409, 11.415], [6.386, 9.584, 12.468], [1.194, 2.421, 5.158], [0.856, 8.887, 6.374], [7.324, 4.115, 9.926], [4.861, 2.137, 6.49], [2.404, 6.354, 6.23], [0.125, 1.775, 7.483], [9.652, 9.288, 10.214], [1.341, 10.381, 5.936], [5.27, 7.155, 8.107], [6.27, 3.005, 6.502], [5.158, 4.375, 8.35], [3.795, 3.269, 10.426], [2.002, 0.849, 11.025], [6.162, 7.047, 12.719], [3.773, 2.955, 5.583], [7.704, 4.504, 8.386], [9.802, 8.21, 12.587], [4.353, 5.673, 11.394], [3.962, 6.274, 5.862], [1.108, 8.76, 7.972], [2.475, 7.93, 10.128], [6.443, 4.4, 7.355], [5.823, 9.786, 6.405], [7.312, 9.922, 5.816], [7.396, 0.098, 10.246], [1.628, 7.661, 5.636], [5.891, 5.703, 11.88], [7.343, 3.116, 12.418], [0.986, 2.712, 8.463], [5.941, 8.342, 8.963], [6.418, 5.698, 6.363], [5.719, 9.681, 8.034], [3.205, 10.375, 10.506], [0.878, 10.353, 11.701], [4.353, 1.982, 8.041], [0.433, 1.247, 5.98], [5.031, 0.62, 5.932], [8.786, 10.09, 6.369], [9.968, 9.597, 11.77], [5.081, 8.499, 10.282], [3.003, 4.149, 12.949], [1.553, 7.498, 8.873], [9.752, 8.802, 6.106], [9.444, 0.815, 5.517], [1.853, 4.984, 5.54], [3.25, 4.49, 11.381], [0.426, 5.174, 10.111], [5.416, 8.462, 13.12], [8.844, 0.134, 12.411], [2.538, 1.612, 12.331], [7.286, 0.229, 11.855], [6.277, 2.841, 9.854], [0.121, 3.906, 9.11], [8.699, 10.322, 7.984], [7.529, 8.206, 9.175], [6.802, 5.54, 10.541], [6.26, 4.313, 12.701], [0.298, 6.605, 9.352], [1.488, 1.769, 9.75], [2.088, 3.343, 7.474], [1.932, 4.966, 10.619], [8.337, 9.612, 9.366], [4.8, 3.04, 9.198], [8.268, 3.482, 11.128], [6.65, 1.661, 12.232], [5.295, 6.881, 6.505], [8.247, 8.534, 18.044], [7.83, 0.239, 23.554], [7.502, 8.989, 21.741], [4.881, 5.678, 19.437], [4.104, 8.733, 16.157], [6.286, 7.337, 19.766], [10.271, 0.244, 23.503], [4.974, 8.995, 21.544], [3.739, 7.16, 19.863], [2.14, 3.439, 17.847], [1.14, 3.738, 22.03], [2.579, 3.737, 23.556], [5.021, 7.243, 23.503], [8.976, 5.489, 23.13], [3.797, 4.49, 18.271], [7.83, 3.738, 23.558], [2.253, 1.988, 21.742], [10.06, 1.952, 19.496], [4.692, 8.844, 19.476], [5.887, 3.808, 19.968], [7.665, 3.868, 17.637], [0.847, 1.774, 17.882], [2.58, 0.238, 23.556], [0.634, 9.46, 17.953], [2.51, 10.258, 16.658], [9.125, 3.163, 16.464], [7.502, 1.99, 21.742], [3.725, 5.488, 23.131], [3.726, 8.987, 23.129], [6.39, 3.74, 22.031], [6.356, 3.879, 15.943], [10.308, 5.455, 19.399], [9.928, 8.844, 19.446], [2.252, 8.989, 21.741], [4.795, 2.136, 14.449], [4.258, 7.086, 17.146], [8.928, 0.339, 19.202], [0.985, 3.707, 19.892], [6.503, 5.622, 18.002], [7.418, 1.06, 15.608], [5.316, 9.514, 17.566], [3.273, 1.828, 18.658], [5.121, 2.019, 19.431], [1.139, 0.239, 22.03], [8.976, 1.989, 23.131], [10.271, 3.744, 23.5], [10.225, 1.996, 21.546], [8.92, 3.647, 19.246], [7.831, 7.238, 23.555], [1.14, 7.239, 22.028], [8.976, 8.988, 23.13], [2.58, 7.237, 23.554], [10.224, 8.998, 21.544], [10.224, 5.498, 21.544], [9.575, 1.851, 15.047], [0.754, 2.487, 14.394], [5.955, 0.226, 19.862], [10.393, 5.903, 16.024], [2.252, 5.487, 21.741], [2.748, 2.564, 14.032], [6.39, 7.239, 22.03], [3.112, 9.815, 19.252], [6.389, 0.238, 22.029], [4.096, 6.641, 14.406], [7.503, 5.488, 21.744], [10.271, 7.244, 23.5], [0.759, 7.244, 19.832], [3.725, 1.988, 23.132], [4.975, 1.994, 21.547], [5.02, 3.743, 23.502], [5.021, 0.24, 23.502], [4.974, 5.497, 21.546], [5.366, 8.905, 14.675], [1.552, 6.782, 12.728], [0.906, 0.354, 19.978], [0.886, 9.332, 16.132], [6.413, 2.372, 15.003], [1.979, 0.321, 18.392], [7.672, 6.931, 18.549], [8.008, 2.867, 13.898], [0.836, 4.995, 17.678], [6.572, 2.177, 18.042], [10.473, 7.793, 16.106], [2.24, 8.555, 15.017], [1.785, 5.781, 15.394], [2.853, 3.381, 16.009], [2.406, 6.929, 14.223], [8.92, 5.782, 17.607], [8.866, 6.948, 19.856], [3.902, 8.587, 12.438], [10.3, 6.526, 12.731], [10.256, 0.048, 15.523], [7.272, 0.037, 17.645], [4.349, 5.151, 16.04], [9.662, 5.797, 14.168]]}, "run_times": ["melt and quench of 2 cells with the learned potential PET-MAD, 64 runs (167 atoms): 2,115 to 6,260 s each on 4 vCPUs (AMD EPYC, Intel Xeon).", "r²SCAN relaxation in VASP, 127 runs (167 atoms): 898 to 16,058 s each on 16 vCPUs (AMD EPYC, Intel Xeon).", "HSE06 single point in VASP, 4 runs (167 atoms): 1,691 to 2,529 s each on 16 vCPUs (AMD EPYC).", "r²SCAN relaxation in VASP, with no result as it passed its time limit: 24,004 s on 16 vCPUs (AMD EPYC)."]}